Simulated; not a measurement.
{"formula": "LaCuGa", "space_group": "P6_3/mmc", "property": "Bader charges", "method": {"name": "r²SCAN, with Bader's analysis of the density", "program": "our DFT code", "known_error": "In our tests on over 100 crystals, our DFT code's and VASP's mean charges of an element differed by 0.01 e in the median, and by about 0.3 e at most, in perchlorates, where our DFT code's match a calculation with all the electrons."}, "notes": ["A Bader charge is not an oxidation state: in a salt it's usually smaller, and in an alloy it also counts how the atoms share the space.", "Our own script averages the atoms' charges, and gives any maximum of the density on a bond between two like atoms of a non-metal or metalloid to those atoms.", "Electrons between the atoms, as in an electride, count as an atom's unless the density has a maximum there."], "caution": "The crystal's structure or ground state is in some doubt; see the notes after the results.", "structure": {"cell": {"a": 4.377, "c": 8.11}, "sites": [["La", "2a", 0, 0, 0], ["Cu", "2c", "1/3", "2/3", 0.25], ["Ga", "2d", "1/3", "2/3", 0.75]], "relaxed_in": "r²SCAN", "starting_structure": "a calculated one from the Open Quantum Materials Database"}, "values": {"mean_charges_e": {"La": 1.47, "Cu": -0.68, "Ga": -0.79}, "mean_basin_volumes_Å3": {"La": 23.4, "Cu": 20.1, "Ga": 23.8}}, "ground_state": {"method": "r²SCAN", "program": "our DFT code", "energy_above_hull_meV_per_atom": 34, "magnetic_order": "ferromagnetic"}, "notes_on_the_results": {"notes": ["The remaining notes are on the crystal's structure and ground state.", "Another structure of this formula, one built by analogy with a form of DyCuGa, in space group C2/m, lies 5 meV per atom below the crystal.", "DFT often gives a metal weak moments that the real one lacks, so this one's may not be real."]}, "run_times": {"this_property": ["Our DFT code, r²SCAN single point with Bader charges (6 atoms, 726 k-points, spin-polarised): 89 s on 4 vCPUs (Intel Xeon)."]}}